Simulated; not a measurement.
{"formula": "MgPd2Zn2", "space_group": "C2/m", "property": "plasma frequency and Fermi velocity", "method": {"name": "r²SCAN", "program": "The DFT code and BoltzTraP2 26.3.1", "known_error": "In our tests on 28 metals, its plasma frequencies missed the measured ones by 13% in the median and were mostly too high, most of all in the magnets Fe and FeSn, at 1.7 and 2.6 times the measured."}, "notes": ["BoltzTraP2 interpolated the bands from 826 irreducible k-points. The sums over the Fermi surface are at 300 K, without spin–orbit coupling. The plasma frequency is Drude's, unscreened. All electrons are taken to have one mean free path λ, which isn't calculated. Correlations that make electrons heavier are left out."], "structure": {"cell": {"a": 7.481, "b": 4.246, "c": 5.329, "beta": 119.44}, "sites": [["Mg", "2a", 0, 0, 0], ["Pd", "4i", 0.4036, 0, 0.1993], ["Zn", "4i", 0.203, 0, 0.6186]], "relaxed_in": "r²SCAN", "starting_structure": "a calculated one from the Alexandria database"}, "values": {"plasma_frequency_eV": 6.4, "rms_fermi_velocity_1e5_m_per_s": 10.1, "resistivity_times_mean_free_path_1e-16_ohm_m2": 12.5, "lowest_plasma_frequency_eV": 5.09, "highest_plasma_frequency_eV": 7.04, "resistivity_times_mean_free_path_along_best_axis_1e-16_ohm_m2": 10.7, "resistivity_times_mean_free_path_along_worst_axis_1e-16_ohm_m2": 17.3}, "ground_state": {"method": "r²SCAN", "program": "dft", "energy_above_hull_meV_per_atom": 54, "magnetic_order": "none"}, "notes_on_the_results": {"notes": ["The plasma frequency is 7.04 eV along b, 6.89 at 3° from a and 5.09 at 3° from the normal to the ab plane, with a root mean square of 6.40. On their own k-mesh, these sums have 0.23 states per eV and atom at the Fermi level.", "The resistivity times λ is 10.7 × 10⁻¹⁶ Ω m² along b, 11.2 at 4° from a and 17.3 at 4° from the normal to the ab plane, with a harmonic mean of 12.5."]}, "run_times": {"this_property": ["r²SCAN single point with band energies, 2 runs (5 atoms, 600 k-points): 15 s (bands at 280 k-points) and 15 s (bands at 320 k-points) on 4 vCPUs (AMD EPYC).", "r²SCAN single point with band energies (5 atoms, 600 k-points, bands at 826 k-points): 10 s on 16 vCPUs (AMD EPYC).", "BoltzTraP2, band interpolation and Boltzmann transport, 2 runs (5 atoms, 4 bands): 12 s (280 irreducible k-points) and 14 s (826 irreducible k-points) on 4 vCPUs (AMD EPYC).", "Together these used 6.4 vCPU-minutes."]}}